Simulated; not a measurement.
{"formula": "CaMo3(BO3)4", "space_group": "C2", "property": "phonon spectrum", "method": {"name": "harmonic phonons by finite displacements in r²SCAN+U", "program": "The DFT code for the forces and phonopy 4.13 for the dynamical matrices, with our own scripts for the force constants, their interpolation and the sums", "known_error": "In our tests of r²SCAN on magnetic insulators, mostly with a U, the highest optical frequency at Γ, without any longitudinal shift, was typically 1% from the measured one and at worst 35% (17 crystals), and the entropy, which lacks the spins' part, up to 22% too low (4). Those tests had phonopy's usual interpolation, and not this one, which hasn't been tested against measurement. It's least sure for the softest sound waves, which it can make too stiff or too soft, and so for the displacements, above all in layers, chains or molecules."}, "notes": ["The force constants are from frozen waves at 6 distinct wavevectors, on a superlattice that is at least 12 Å across.", "The LO–TO splitting is from Born charges and ε∞ found by perturbation theory with PBEsol+U, on the crystal as relaxed in PBEsol+U, with a U of 4.38 eV on Mo, so the longitudinal modes and the highest frequency are less sure than the rest.", "The optical frequencies at Γ are without the shift of the longitudinal modes.", "The sums over the modes are given whether or not the crystal survives to each temperature, and leave out anharmonicity, thermal expansion and the spins' part.", "An instability between the calculated wavevectors could be missed, as could a weak one to a uniform strain.", "The Debye temperature is that of a Debye spectrum with the same mean frequency, and can lie far from the usual one, which rests on the sound waves.", "Wavevectors q are in the reciprocal axes of the conventional cell. After ≡ comes the shortest equivalent one.", "The remaining notes are on the crystal's structure and ground state.", "The gap in r²SCAN+U may be too narrow, but a U on Mo or W can also open a gap in a crystal that is really a metal.", "r²SCAN+U can choose the wrong magnetic order, or give one to a crystal that really has none.", "With a U, an order of the d orbitals can distort a crystal far more than it really does."], "caution": "Some of these results are doubtful; see the notes after them.", "values": {"has_imaginary_modes": false, "highest_frequency_cm-1": 1432, "optical_frequencies_at_gamma_cm-1": [100, 114, 124, 134, 155, 161, 169, 178, 184, 192, 192, 214, 220, 227, 232, 237, 249, 255, 274, 282, 292, 297, 330, 344, 395, 399, 402, 406, 423, 426, 446, 453, 458, 566, 585, 611, 648, 652, 656, 674, 676, 685, 711, 729, 739, 961, 982, 986, 1010, 1117, 1117, 1214, 1229, 1293, 1321, 1334, 1361], "highest_longitudinal_frequency_at_gamma_cm-1": 1432, "frequencies_at_zone_boundary_cm-1": {"q = (1, 0, 0) ≡ (0, 1, 0)": [59, 103, 112, 134, 139, 141, 151, 161, 173, 184, 184, 196, 213, 215, 218, 230, 231, 237, 241, 260, 271, 277, 289, 323, 324, 327, 331, 398, 402, 409, 420, 429, 431, 451, 464, 484, 583, 596, 614, 639, 653, 658, 672, 675, 685, 720, 730, 748, 956, 968, 984, 1003, 1109, 1210, 1225, 1248, 1316, 1330, 1342, 1429], "q = (1/2, 1/2, 1/2)": [66, 97, 121, 125, 134, 138, 154, 164, 180, 187, 190, 199, 206, 214, 219, 226, 231, 239, 245, 266, 270, 283, 285, 304, 308, 315, 340, 395, 407, 414, 421, 426, 430, 439, 461, 481, 583, 596, 607, 640, 655, 661, 666, 676, 685, 711, 737, 743, 962, 972, 986, 1000, 1121, 1158, 1231, 1266, 1302, 1318, 1362, 1429], "q = (1/2, 1/2, 0)": [67, 86, 100, 106, 112, 139, 158, 161, 166, 173, 180, 186, 204, 207, 213, 226, 230, 238, 243, 254, 266, 270, 293, 307, 313, 319, 348, 397, 403, 412, 417, 424, 432, 446, 464, 471, 575, 590, 611, 646, 653, 661, 674, 680, 701, 709, 740, 741, 963, 974, 985, 1004, 1117, 1174, 1224, 1245, 1305, 1337, 1341, 1391], "q = (0, 0, 1/2)": [74, 84, 102, 102, 126, 135, 157, 162, 164, 173, 173, 189, 196, 205, 216, 218, 231, 239, 244, 251, 266, 269, 284, 290, 308, 316, 352, 392, 407, 412, 413, 425, 433, 445, 459, 462, 572, 600, 601, 651, 652, 662, 670, 674, 706, 706, 734, 743, 960, 985, 987, 1001, 1122, 1126, 1213, 1262, 1285, 1329, 1359, 1401], "q = (1, 0, 1/2)": [104, 115, 126, 135, 139, 142, 148, 159, 171, 184, 201, 202, 214, 222, 224, 239, 243, 252, 256, 262, 273, 276, 286, 311, 316, 331, 342, 396, 406, 415, 419, 423, 426, 467, 473, 487, 590, 600, 610, 641, 641, 659, 665, 666, 685, 706, 733, 746, 955, 969, 983, 1000, 1112, 1182, 1242, 1286, 1306, 1343, 1379, 1384]}, "dispersion_cm-1": {"(ζ, 0, 0)": {"ζ = 0": [0, 0, 0, 100, 118, 124, 136, 155, 161, 174, 178, 189, 192, 198, 217, 220, 230, 237, 248, 249, 255, 282, 285, 292, 297, 331, 344, 395, 400, 402, 423, 426, 444, 446, 458, 484, 566, 585, 611, 648, 652, 657, 674, 680, 709, 711, 739, 755, 962, 982, 986, 1010, 1117, 1150, 1214, 1234, 1293, 1331, 1337, 1361], "ζ = 1/2*": [69, 97, 110, 116, 130, 137, 144, 163, 169, 170, 180, 187, 196, 204, 210, 221, 230, 240, 249, 260, 266, 280, 287, 295, 306, 332, 339, 398, 401, 410, 418, 432, 436, 440, 465, 477, 576, 590, 610, 640, 656, 664, 675, 680, 693, 714, 737, 753, 962, 972, 984, 1004, 1113, 1180, 1224, 1238, 1305, 1332, 1340, 1385], "ζ = 1": [59, 103, 112, 134, 139, 141, 151, 161, 173, 184, 184, 196, 213, 215, 218, 230, 231, 237, 241, 260, 271, 277, 289, 323, 324, 327, 331, 398, 402, 409, 420, 429, 431, 451, 464, 484, 583, 596, 614, 639, 653, 658, 672, 675, 685, 720, 730, 748, 956, 968, 984, 1003, 1109, 1210, 1225, 1248, 1316, 1330, 1342, 1429]}, "(0, ζ, 0)": {"ζ = 0": [0, 0, 0, 100, 114, 125, 134, 157, 162, 169, 178, 184, 192, 193, 214, 220, 227, 231, 245, 255, 256, 274, 282, 293, 297, 330, 348, 395, 399, 406, 409, 423, 442, 453, 455, 508, 566, 586, 612, 648, 653, 656, 676, 678, 685, 711, 729, 739, 961, 983, 986, 1010, 1117, 1150, 1229, 1250, 1320, 1321, 1334, 1432], "ζ = 1/2*": [40, 78, 108, 118, 127, 145, 146, 159, 164, 177, 187, 193, 194, 207, 211, 217, 221, 237, 249, 258, 262, 279, 283, 300, 305, 332, 341, 397, 401, 410, 412, 427, 438, 455, 459, 492, 575, 591, 613, 645, 654, 658, 675, 678, 681, 716, 730, 743, 958, 972, 987, 1007, 1113, 1180, 1226, 1250, 1320, 1326, 1339, 1429], "ζ = 1": [59, 103, 112, 134, 139, 141, 151, 161, 173, 184, 184, 196, 213, 215, 218, 230, 231, 237, 241, 260, 271, 277, 289, 323, 324, 327, 331, 398, 402, 409, 420, 429, 431, 451, 464, 484, 583, 596, 614, 639, 653, 658, 672, 675, 685, 720, 730, 748, 956, 968, 984, 1003, 1109, 1210, 1225, 1248, 1316, 1330, 1342, 1429]}, "(0, 0, ζ)": {"ζ = 0": [0, 0, 0, 102, 114, 124, 137, 155, 161, 171, 179, 185, 192, 193, 218, 220, 228, 232, 237, 249, 261, 278, 282, 292, 301, 332, 344, 395, 402, 402, 417, 426, 437, 446, 458, 483, 566, 585, 611, 649, 652, 658, 674, 683, 698, 711, 736, 742, 963, 982, 986, 1010, 1117, 1124, 1214, 1250, 1293, 1322, 1361, 1387], "ζ = 1/4*": [38, 49, 107, 116, 119, 130, 135, 150, 161, 173, 183, 186, 193, 199, 211, 221, 224, 233, 245, 252, 266, 275, 280, 294, 301, 322, 348, 396, 400, 410, 414, 427, 436, 447, 456, 475, 569, 590, 608, 648, 653, 660, 672, 678, 701, 709, 735, 742, 962, 983, 987, 1005, 1119, 1125, 1213, 1256, 1290, 1325, 1361, 1393], "ζ = 1/2": [74, 84, 102, 102, 126, 135, 157, 162, 164, 173, 173, 189, 196, 205, 216, 218, 231, 239, 244, 251, 266, 269, 284, 290, 308, 316, 352, 392, 407, 412, 413, 425, 433, 445, 459, 462, 572, 600, 601, 651, 652, 662, 670, 674, 706, 706, 734, 743, 960, 985, 987, 1001, 1122, 1126, 1213, 1262, 1285, 1329, 1359, 1401]}}, "density_of_states": {"bin_width_cm-1": 100, "percent_of_modes": [3, 18, 18, 7, 13, 3, 12, 5, 0, 5, 1, 3, 4, 5, 1]}, "mean_frequency_cm-1": 526, "mean_frequency_by_element_cm-1": {"Ca": 183, "Mo": 236, "B": 890, "O": 506}, "debye_temperature_of_the_mean_frequency_K": 1009, "widest_gap_cm-1": 189, "branch_groups": [{"branches": 27, "range_cm-1": [0, 352], "kinetic_energy_percent": {"O": 56, "Mo": 28, "Ca": 11}}, {"branches": 9, "range_cm-1": [392, 508], "kinetic_energy_percent": {"O": 73, "B": 14, "Mo": 13}}, {"branches": 3, "range_cm-1": [566, 614], "kinetic_energy_percent": {"O": 84, "B": 14}}, {"branches": 7, "range_cm-1": [636, 720], "kinetic_energy_percent": {"O": 71, "B": 27}}, {"branches": 2, "range_cm-1": [729, 766], "kinetic_energy_percent": {"B": 64, "O": 35}}, {"branches": 3, "range_cm-1": [955, 987], "kinetic_energy_percent": {"O": 96}}, {"branches": 1, "range_cm-1": [999, 1010], "kinetic_energy_percent": {"O": 99}}, {"branches": 8, "range_cm-1": [1109, 1432], "kinetic_energy_percent": {"B": 72, "O": 28}}], "zero_point_energy_meV_per_atom": 97.8, "vibrational_free_energy_meV_per_atom": {"50 K": 98, "100 K": 97, "200 K": 90, "298 K": 77, "600 K": 8, "1000 K": -134}, "vibrational_entropy_J_per_K_mol_atoms": {"50 K": 0.7, "100 K": 3.3, "200 K": 9.5, "298 K": 15.1, "600 K": 28.1, "1000 K": 39.6}, "isochoric_heat_capacity_J_per_K_mol_atoms": {"50 K": 1.9, "100 K": 6.1, "200 K": 12.1, "298 K": 15.8, "600 K": 21.1, "1000 K": 23.3}, "isochoric_specific_heat_at_298_K_J_per_g_K": 0.56, "mean_on_site_force_constant_N_per_m": {"Ca": 94, "Mo": 411, "B": 606, "O": 339}, "rms_displacement_along_one_axis_at_298_K_Å": {"Ca": 0.092, "Mo": 0.06, "B": 0.073, "O": 0.088}, "rms_displacement_along_one_axis_at_0_K_Å": {"Ca": 0.051, "Mo": 0.032, "B": 0.052, "O": 0.057}, "rms_displacement_by_axis_at_298_K_Å": {"Ca": {"a": 0.098, "b": 0.09, "c": 0.091}, "Mo": {"a": 0.062, "b": 0.057, "c": 0.059}, "B": {"a": 0.075, "b": 0.068, "c": 0.07}, "O": {"a": 0.09, "b": 0.081, "c": 0.086}}}, "structure": {"cell": {"a": 7.74, "b": 9.726, "c": 6.263, "beta": 111.65}, "sites": [["Ca", "2a", 0, 0, 0], ["Mo", "2a", 0, 0.4427, 0], ["Mo", "4c", 0.2261, 0.7698, 0.5499], ["B", "2b", 0, 0.0484, 0.5], ["B", "2b", 0, 0.4953, 0.5], ["B", "4c", 0.2204, 0.7223, 0.0563], ["O", "2b", 0, 0.6349, 0.5], ["O", "2b", 0, 0.906, 0.5], ["O", "4c", 0.0638, 0.4243, 0.3539], ["O", "4c", 0.0752, 0.1126, 0.3608], ["O", "4c", 0.1677, 0.7992, 0.1999], ["O", "4c", 0.1959, 0.5826, 0.0224], ["O", "4c", 0.1965, 0.2905, 0.08]], "relaxed_in": "r²SCAN+U (U = 2.7 eV on Mo)", "starting_structure": "a calculated one from the Alexandria database"}, "ground_state": {"method": "r²SCAN+U", "program": "dft", "energy_above_hull_meV_per_atom": 58, "magnetic_order": "ferromagnetic"}, "notes_on_the_results": {"notes": ["For the interpolation, each force constant, apart from the dipoles' part, which is summed by Ewald's method, is shared among its pair's periodic images, with weights that fall as the seventh power of their distance, and the shares are then adjusted to meet Born and Huang's conditions of rotational invariance and zero stress. That leaves the modes at the superlattice's own wavevectors as they were calculated.", "The zone's boundary is listed only where a wave doubles the cell. The softest mode there has 47% of its kinetic energy on Mo and 43% on O. O moves furthest.", "The forces are those of its calculated ferromagnetic order at 0 K.", "Its d or f orbitals are ordered, and how its modes split depends on which of their states the search found.", "The dispersion's lines are in the reciprocal axes of the conventional cell, and run from Γ up to the wave that doubles the primitive cell. A point with * is interpolated, which is least sure for the lowest branches, and can make a real mode imaginary, or an imaginary one real. At ζ = 0 the longitudinal modes have their shift for that direction.", "The remaining notes are on the crystal's structure and ground state.", "The crystal's relaxation began in space group R32 with 20 atoms in the primitive cell, and didn't keep that symmetry.", "A U works against bonds between atoms of Mo or W, and favours moments in their place. In this crystal, atoms of Mo or W have moments, and their polyhedra share edges or faces. Not all such neighbours really bond. But if these do, their moments, their couplings and the gap may be false, and a form with shorter bonds may be more stable. An oxide may also seem much more stable than it is: of 36 with such moments, the U lowered the energy above the hull in 28, and by over 100 meV per atom in 11."]}, "run_times": {"this_property": ["r²SCAN+U single point, 282 runs (spin-polarised): from 1.8 min (40 atoms, 144 k-points) to 8.9 min (80 atoms, 72 k-points) on 16 vCPUs, summing to 21 h.", "PBEsol+U single point, 2 runs (40 atoms, 24 k-points, spin-polarised): 24 to 47 s each on 4 vCPUs (AMD EPYC).", "PBEsol+U single point, 3 runs (spin-polarised): from 21 s (20 atoms, 192 k-points) to 61 s (40 atoms, 96 k-points) on 16 vCPUs (AMD EPYC), summing to 2.2 min.", "PBEsol+U search for the lowest filling of the orbitals (40 atoms, 9 k-points, spin-polarised, light settings): 8.1 min on 4 vCPUs (AMD EPYC).", "PBEsol+U relaxation (40 atoms, 45 k-points, spin-polarised, 11 steps): 93 s on 16 vCPUs (AMD EPYC).", "PBEsol+U single point with band energies, 3 runs (20 atoms, 192 k-points, spin-polarised): from 26 s (bands at 30 k-points) to 42 s (bands at 186 k-points) on 16 vCPUs (AMD EPYC), summing to 97 s.", "PBEsol+U DFPT permittivity and Born charges with their ground state (20 atoms, 96 k-points, further k-points of its own for the field's response, spin-polarised): 71 s on 16 vCPUs (AMD EPYC).", "phonopy, phonon spectrum and thermal properties from given force constants (20 atoms): 6 s on 4 vCPUs (AMD EPYC).", "phonopy, phonon spectrum and thermal properties from given force constants (20 atoms): 52 s on 1 vCPU (Intel Xeon).", "phonopy, phonon density of states from given force constants (20 atoms): 17 s on 1 vCPU (Intel Xeon).", "phonopy, phonon dispersion from given force constants (20 atoms): 1 s on 1 vCPU (Intel Xeon).", "Together these used 341 vCPU-hours."]}}